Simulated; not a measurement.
{"formula": "C19H17NO3", "space_group": "P-1", "property": "Bader charges", "method": {"name": "r²SCAN+rVV10, with Bader's analysis of the density", "program": "our DFT code", "known_error": "In our tests on over 100 crystals, our DFT code's and VASP's mean charges of an element differed by 0.01 e in the median, and by about 0.3 e at most, in perchlorates, where our DFT code's match a calculation with all the electrons."}, "notes": ["Sites are numbered by element in the order of the structure's list, and are given only where an element's atoms differ by 0.05 e or more.", "A Bader charge is not an oxidation state: in a salt it's usually smaller, and in an alloy it also counts how the atoms share the space.", "Our own script averages the atoms' charges, and gives any maximum of the density on a bond between two like atoms of a non-metal or metalloid to those atoms.", "The remaining notes are on the crystal's structure and ground state.", "In a crystal of molecules, the gap in r²SCAN+rVV10 was typically 35 to 45% narrower than by G₀W₀ in our tests."], "values": {"mean_charges_e": {"C": 0.19, "H": 0.08, "O": -1.21, "N": -1.31}, "charges_of_unlike_sites_e": {"C1": -0.03, "C2": -0.05, "C3": -0.02, "C4": -0.01, "C5": 1.53, "C6": 0.38, "C7": -0.02, "C8": -0.01, "C9": -0.06, "C10": -0.03, "C11": -0.05, "C12": -0.04, "C13": 1.67, "C14": -0.01, "C15": -0.04, "C16": -0.05, "C17": -0.01, "C18": -0.04, "C19": 0.4, "H1": 0.08, "H2": 0.05, "H3": 0.5, "H4": 0.09, "H5": 0.06, "H6": 0.06, "H7": 0.08, "H8": 0.06, "H9": 0.03, "H10": 0.04, "H11": 0.06, "H12": 0.05, "H13": 0.0, "H14": 0.09, "H15": 0.05, "H16": 0.05, "H17": 0.08, "O1": -1.23, "O2": -1.25, "O3": -1.16}, "mean_basin_volumes_Å3": {"C": 9.7, "H": 6.4, "O": 16.7, "N": 13.3}}, "structure": {"cell": {"a": 8.971, "b": 8.583, "c": 10.387, "alpha": 109.26, "beta": 92.33, "gamma": 102.87}, "sites": [["C", "2i", 0.0192, 0.2368, 0.0695], ["C", "2i", 0.0252, 0.6874, 0.2635], ["C", "2i", 0.0372, 0.2712, 0.8437], ["C", "2i", 0.0463, 0.7259, 0.0403], ["C", "2i", 0.0685, 0.3181, 0.6211], ["C", "2i", 0.1081, 0.1726, 0.3886], ["C", "2i", 0.1571, 0.1942, 0.0644], ["C", "2i", 0.1684, 0.6467, 0.2605], ["C", "2i", 0.1796, 0.2237, 0.8413], ["C", "2i", 0.1885, 0.6855, 0.0378], ["C", "2i", 0.2339, 0.6008, 0.3654], ["C", "2i", 0.2366, 0.186, 0.9484], ["C", "2i", 0.25, 0.1153, 0.4193], ["C", "2i", 0.2519, 0.6472, 0.1449], ["C", "2i", 0.3728, 0.5597, 0.3572], ["C", "2i", 0.397, 0.6064, 0.1422], ["C", "2i", 0.3937, 0.8482, 0.7305], ["C", "2i", 0.4568, 0.5637, 0.2453], ["C", "2i", 0.4924, 0.0804, 0.3505], ["H", "2i", 0.0405, 0.0753, 0.2954], ["H", "2i", 0.0443, 0.7568, 0.8428], ["H", "2i", 0.0837, 0.899, 0.51], ["H", "2i", 0.1458, 0.2909, 0.3677], ["H", "2i", 0.1729, 0.598, 0.4531], ["H", "2i", 0.2081, 0.1662, 0.1477], ["H", "2i", 0.2427, 0.2175, 0.7536], ["H", "2i", 0.2497, 0.6804, 0.9488], ["H", "2i", 0.29, 0.8936, 0.7247], ["H", "2i", 0.3452, 0.1501, 0.9454], ["H", "2i", 0.3606, 0.7092, 0.6898], ["H", "2i", 0.4191, 0.5236, 0.4381], ["H", "2i", 0.4406, 0.8905, 0.8387], ["H", "2i", 0.4319, 0.4664, 0.7569], ["H", "2i", 0.4591, 0.6095, 0.0553], ["H", "2i", 0.4579, 0.9413, 0.3117], ["H", "2i", 0.4642, 0.8761, 0.541], ["O", "2i", 0.1897, 0.4275, 0.6377], ["O", "2i", 0.2645, 0.0508, 0.5056], ["O", "2i", 0.3547, 0.1412, 0.3374], ["N", "2i", 0.0143, 0.1929, 0.4989]], "relaxed_in": "r²SCAN+rVV10", "starting_structure": "a measured one from the Crystallography Open Database"}, "ground_state": {"method": "r²SCAN+rVV10", "program": "our DFT code", "energy_above_hull_meV_per_atom": 164, "magnetic_order": "none"}, "notes_on_the_results": {"notes": ["The basins leave out 2% of the cell, where the density is under 0.001 electrons per bohr³.", "The remaining notes are on the crystal's structure and ground state.", "Its volume ends 5% smaller and its cell's b ends 7% shorter than in the measured structure from which it began. The calculation leaves out thermal and zero-point expansion."]}, "run_times": {"this_property": ["Our DFT code, r²SCAN+rVV10 single point with Bader charges (80 atoms, 72 k-points): 52 s on 16 vCPUs (AMD EPYC)."]}}